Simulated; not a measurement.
{"formula": "MgCu2", "space_group": "Fd-3m", "property": "vacancy", "of": {"defect": "Mg vacancy", "charge": 0}, "method": {"name": "r²SCAN supercell, relaxed in a fixed cell", "program": "dft", "known_error": "In 25 pure metals the vacancy's energy was 0.3 eV from the measured one on average and up to 1.1 eV off; no alloy or metallic compound was checked, and of magnetic compounds only two oxides, whose O vacancies were 0.3 and 0.9 eV too high."}, "notes": ["It is in a supercell of 48 atoms that repeats every 9.8 Å.", "In the compound the chemical potential of Mg is at most its element's, and wherever it is lower, the vacancy costs less by as much."], "values": {"formation_energy_with_its_atom_put_in_its_element_eV": 1.64, "the_same_with_no_atom_moved_eV": 1.78, "element_as": "hcp Mg (space group P6_3/mmc)", "change_of_net_moment_muB": 0.0}, "structure": {"origin_choice": 2, "cell": {"a": 6.958}, "sites": [["Mg", "8a", 0.125, 0.125, 0.125], ["Cu", "16d", 0.5, 0.5, 0.5]], "relaxed_in": "r²SCAN", "starting_structure": "a measured one from the Crystallography Open Database"}, "ground_state": {"method": "r²SCAN", "program": "dft", "energy_above_hull_meV_per_atom": 0, "magnetic_order": "none"}, "notes_on_the_results": {"notes": ["Relaxing moves the nearest atoms: 12 Cu by 0.04 Å outwards; 4 Mg by 0.18 Å inwards.", "A learned potential (PET-OMat) gave DFT its first guess, and found no other low minimum by pushing the atoms around this vacancy."]}, "run_times": {"this_property": ["The learned potential PET-OMat, relaxations of a supercell with a vacancy (47 atoms, 1 defect position): 24 s on 16 vCPUs (AMD EPYC).", "r²SCAN relaxation in a fixed cell, 2 runs (3×3×3 k-mesh, 4 steps): 22 s (48 atoms) and 29 s (47 atoms) on 16 vCPUs (Intel Xeon).", "r²SCAN single point, 3 runs (47 atoms): from 36 s (3×3×3 k-mesh, spin-polarised) to 56 s (6×6×6 k-mesh) on 16 vCPUs (Intel Xeon), summing to 2.1 min.", "r²SCAN single point, 3 runs: from 5 s (6 atoms, 6×6×6 k-mesh) to 47 s (47 atoms, 3×3×3 k-mesh) on 4 vCPUs (Intel Xeon), summing to 62 s.", "Together these used 59 vCPU-minutes.", "Its runs, timed or not, include those on the perfect crystal, but not any shared ones behind its element's energy."]}}